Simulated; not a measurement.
{"formula": "MoSe2", "space_group": "P6_3/mmc", "property": "point defect", "of": {"defect": "Se vacancy"}, "method": {"name": "HSE06 supercell at one k-point, with the atoms relaxed from where r²SCAN+rVV10 left them after a search in PBEsol, and corrected for its size, with r²SCAN+rVV10's changes of energy in a larger supercell of 114 atoms", "program": "VASP 6.6.1, with our DFT code for the band gap and the permittivities, and pydefect 0.10.1 for the correction", "known_error": "Seven anion vacancies' levels were 0.5 eV from measured ones on average; those tests had no larger supercell and no relaxation in the hybrid."}, "notes": ["Charges from +2 to −2 were calculated, in a supercell of 54 atoms whose images lie 9.9 Å apart. There, at one mean-value k-point, away from Γ, VASP relaxed nine defect structures with PBEsol, and then, with r²SCAN+rVV10, the best at each charge that the defect held. A relaxation stops, often at its first step in the second functional, once it is predicted to gain under 4 meV more in the first or 8 meV in the second, and that gain is counted. One that runs out of steps may have up to 50 meV left. The size correction (after Kumagai and Oba) uses a static permittivity of 6.8 to 16.4 by axis."], "caution": "The crystal's structure or ground state is in some doubt; see the notes after the results.", "values": {"host_band_gap_eV": 1.41, "stable_charges": [0, -1], "transition_levels": [{"charges": "0/-1", "above_valence_band_eV": 0.83, "below_conduction_band_eV": 0.58}], "capture_of_a_carrier": {"charge_before": -1, "captures": "hole", "zero_phonon_line_eV": 0.83, "relaxation_energy_eV": 0.08, "mean_phonon_energy_meV": null, "huang_rhys_factor": null, "classical_barrier_to_nonradiative_capture_eV": null, "emission_peak_if_radiative_eV": 0.75, "emission_width_at_300_K_eV": 0.15}}, "structure": {"cell": {"a": 3.305, "c": 13.092}, "sites": [["Mo", "2c", "1/3", "2/3", 0.25], ["Se", "4f", "1/3", "2/3", 0.6234]], "relaxed_in": "r²SCAN+rVV10", "starting_structure": "a calculated one from the Materials Project"}, "ground_state": {"method": "r²SCAN+rVV10", "program": "our DFT code", "energy_above_hull_meV_per_atom": 0, "magnetic_order": "none"}, "notes_on_the_results": {"notes": ["VASP then relaxed the perfect cell and three of the defect's structures in HSE06, on the same lattice but without dispersion forces. The perfect cell's atoms moved by up to 0.02 Å, which gained 0.18 eV, and the defect's structures were given the same moves beforehand. The valence-band top is the perfect cell's highest level, moved by r²SCAN's step from its k-point to the true top. The gap of 1.41 eV is HSE06's by our DFT code on r²SCAN's structure, plus the 0.02 eV by which relaxing widened it at the cell's k-point.", "With r²SCAN+rVV10, VASP also relaxed the states that are stable or nearly so in a larger supercell, of 114 atoms whose images lie 14.4 Å apart, and corrected them likewise. That changed their energies by −0.12 eV at 0, −0.15 eV at −1 and −0.18 eV at −2. HSE06 wasn't run in that cell, and its energies at those charges are given the same changes.", "As the Fermi level rises through the gap, the defect's charge goes from 0 to −1. (0/−1) lies 0.83 eV above the valence-band top and 0.58 eV below the conduction-band bottom. No positive state was found to be stable in the gap.", "Counting from the valence-band top, the study from r²SCAN+rVV10's energies, in HSE06's gap of 1.39 eV on r²SCAN's structure, has (0/−1) at 0.94 eV.", "At a charge of 0, its 3 nearest Mo (at first 2.51 Å away) move about 0.05 Å inwards. At a charge of −1, with one unpaired electron and 84% of the atoms' spin on three Mo, its 3 nearest Mo (at first 2.51 Å away) move by under 0.05 Å on average.", "The defect's own relaxation in HSE06 gained 0.00 eV at 0, 0.02 eV at −1 and 0.01 eV at −2.", "At a charge of −1 the defect can capture a hole from the valence-band top, which frees 0.83 eV. The atoms then move, by 1.4 amu^½ Å in mass-weighted distance, and give 0.08 eV to phonons, so the emission peaks at 0.75 eV. They relax too little within the cell for the phonons' energy to be told from noise, but by a classical estimate the band is 0.15 eV wide at half its height at 300 K. As it came, that energy is 23 meV, for a Huang–Rhys factor of 3.6, which is only for information. The two states' parabolas cross 1.8 eV up, which is the classical barrier to capture without light. Any error in HSE06's gap passes into these energies. With so little relaxation the barrier can't be told from noise either. In our one test, HSE06 put the emission of C in GaN 0.6 eV too low.", "The remaining notes are on the crystal's structure and ground state.", "At its size, the gap in r²SCAN+rVV10 is typically 20 to 40% too narrow, by our tests, and can be under half the real one."]}, "run_times": {"this_property": ["Our DFT code, r²SCAN single point, 2 runs (6 atoms): 9 s (98 k-points) and 13 s (363 k-points) on 4 vCPUs (Intel Xeon).", "Our DFT code, r²SCAN single point with band energies, 3 runs (6 atoms): from 6 s (243 k-points, bands at 4 k-points) to 12 s (98 k-points, bands at 18 k-points) on 4 vCPUs, summing to 26 s.", "Our DFT code, HSE06 single point with band energies (6 atoms, 128 k-points, bands at 3 k-points): 28 s on 16 vCPUs (AMD EPYC).", "Our DFT code, r²SCAN DFPT Γ-point phonons, permittivity and Born charges with their ground state (6 atoms, 300 k-points, 300-point k-mesh for the density and further k-points of its own for the field's response): 25 s on 16 vCPUs (AMD EPYC).", "pydefect, finite-size charge corrections, 14 runs: 2 to 3 s each on 4 vCPUs, summing to 29 s.", "Its runs, timed or not, include those on the perfect crystal, and the semilocal search for the defect's structures."]}}